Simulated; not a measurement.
{"formula": "V6CrSi", "space_group": "Amm2", "property": "magnetic ground state among collinear orders", "method": {"name": "r²SCAN", "program": "dft", "known_error": "On metals of V to Ni other than oxides and halides in our tests, it told rightly whether a magnet has a net moment or is an antiferromagnet in 82 of 96, made strong magnets' net moments 14% too large on average, and gave moments to 13 of 22 that have no magnetic order. Its competing phases and elements may have used any of our builds. Put on one zero, their energies agreed within 0.13 meV per atom in nine of ten, but about one magnetic run in fifty ended in another state."}, "notes": ["r²SCAN puts the magnetic metals Cr, Fe and Co too low in energy beside many of their compounds, so one that has been made can seem unstable, most of all where that element is among its competing phases."], "caution": "Some of these results are doubtful; see the notes after them.", "values": {"magnetic_order": "none", "kind_of_order_is_decided_in_this_method": true, "net_moment_μB_per_formula_unit": 0.0}, "structure": {"cell": {"a": 4.16, "b": 5.871, "c": 8.35}, "sites": [["V", "2a", 0, 0, 0], ["V", "2b", 0.5, 0, 0.2591], ["V", "4d", 0, 0.2389, 0.2589], ["V", "4e", 0.5, 0.2445, 0.5095], ["Cr", "2a", 0, 0, 0.5193], ["Si", "2b", 0.5, 0, 0.7632]], "relaxed_in": "r²SCAN", "starting_structure": "a calculated one from the Alexandria database"}, "ground_state": {"method": "r²SCAN", "program": "dft", "energy_above_hull_meV_per_atom": 63}, "notes_on_the_results": {"notes": ["Another structure of this formula, one from Alexandria in space group Pm-3, lies 39 meV per atom below the crystal.", "No lower state came from starting with parallel or opposed spins."]}}